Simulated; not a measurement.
{"material": "amorphous Ta₆₇Hf₃₃ oxide", "nominal_atomic_percent": {"Hf": 9.9, "O": 70.01, "Ta": 20.09}, "how_its_cells_were_made": "The learned potential PET-MAD-S 1.6 cooled 6 melts of about 100 atoms (starting temperature 4500 K) at 98 to 99 K/ps, with its pressure corrected to DFT's, to 45% of their starting temperature, and then to 300 K in a few ps. VASP, in r²SCAN+rVV10 without spin, then relaxed each glass's atoms and volume at 0 K. Springs kept the hot anions from pairing. So fast a quench leaves more disorder than a real glass has, and the composition may really crystallise or unmix.", "cell": "Number 1 of 6. One cell's values scatter about the glass's.", "atoms_in_the_cell": {"Hf": 10, "O": 70, "Ta": 20}, "structure": {"method": "A learned potential's quench, last relaxed in r²SCAN+rVV10 by our DFT code.", "cubic_cell_side_angstrom": 11.289, "positions_angstrom": {"Hf": [[6.37, 5.29, 9.27], [8.02, 8.9, 5.45], [10.05, 8.09, 2.99], [5.25, 9.83, 7.35], [0.27, 10.76, 1.54], [2.01, 7.72, 1.23], [7.72, 10.24, 1.9], [8.2, 8.97, 8.73], [0.14, 4.34, 6.44], [9.54, 1.93, 1.22]], "O": [[0.69, 8.76, 2.41], [10.91, 0.2, 7.47], [2.35, 1.28, 5.22], [3.73, 9.23, 8.71], [0.61, 10.55, 4.45], [7.28, 7.09, 9.49], [8.18, 8.75, 3.39], [7.73, 1.8, 7.79], [7.09, 7.08, 5.08], [8.97, 10.65, 5.0], [1.91, 7.15, 7.62], [3.29, 8.91, 2.21], [6.87, 3.4, 5.27], [5.89, 1.53, 9.68], [8.3, 0.87, 2.14], [1.09, 4.22, 1.9], [9.2, 10.89, 9.3], [9.47, 3.78, 1.98], [1.67, 3.16, 7.07], [5.79, 4.42, 2.72], [2.43, 5.48, 9.75], [5.09, 1.83, 4.09], [11.19, 3.8, 11.18], [8.65, 2.2, 10.61], [2.47, 2.79, 10.96], [10.83, 0.57, 0.01], [6.09, 10.68, 3.01], [10.97, 4.74, 8.49], [4.84, 5.54, 5.18], [6.63, 5.53, 0.12], [7.18, 8.47, 0.84], [0.52, 9.2, 6.89], [2.97, 7.99, 10.65], [9.53, 3.62, 6.38], [9.24, 6.78, 1.63], [0.75, 6.26, 0.43], [3.8, 10.29, 4.55], [1.87, 8.16, 4.73], [3.53, 5.07, 0.85], [6.72, 10.4, 8.73], [10.33, 8.36, 4.96], [4.56, 8.2, 6.34], [4.52, 0.32, 6.64], [1.49, 5.61, 5.41], [7.37, 11.07, 11.28], [4.39, 3.23, 6.29], [3.28, 3.89, 3.76], [1.91, 0.05, 2.65], [1.46, 11.05, 9.29], [10.72, 1.2, 5.32], [4.81, 6.42, 8.41], [9.38, 5.4, 10.94], [10.65, 6.25, 6.5], [2.43, 6.44, 2.71], [9.28, 8.29, 10.36], [11.04, 6.08, 3.11], [9.24, 9.26, 7.1], [6.48, 10.27, 5.67], [9.8, 9.81, 1.81], [1.44, 9.68, 0.22], [4.99, 2.54, 0.87], [6.65, 5.14, 7.23], [3.81, 0.14, 10.88], [8.1, 4.2, 8.88], [5.02, 3.97, 10.08], [10.77, 2.28, 9.08], [0.58, 3.38, 4.42], [11.05, 1.31, 2.45], [3.4, 1.78, 8.69], [6.87, 8.3, 7.29]], "Ta": [[3.15, 2.03, 6.79], [8.14, 7.16, 0.0], [4.22, 2.04, 10.36], [2.76, 10.09, 10.19], [5.25, 4.37, 0.92], [7.8, 3.43, 6.92], [10.59, 10.48, 5.89], [5.32, 0.04, 4.54], [1.8, 4.48, 0.02], [3.13, 7.04, 8.94], [9.88, 3.95, 9.67], [5.14, 3.77, 4.44], [7.57, 0.74, 9.74], [1.77, 4.98, 3.62], [0.65, 7.54, 6.09], [2.32, 9.63, 3.63], [5.76, 6.73, 6.28], [10.51, 5.22, 1.44], [0.76, 1.44, 4.14], [10.92, 0.48, 9.28]]}}, "density": {"method": "The volume that VASP's r²SCAN+rVV10 gave after the learned potential's quench.", "known_error": "It was 4% from the measured density (root mean square) in 45 oxide glasses and dense films.", "g_per_cm3": 7.53}, "thermal_conductivity": {"method": "Calculated by the harmonic theory of Allen and Feldman, in r²SCAN+rVV10 without spin, by our plane-wave PAW DFT code. That relaxed the cell's atoms again at its volume, to 0.003 eV/Å, and found its force constants by perturbation theory, at 500 eV and Γ. They were interpolated to 4×4×4 wavevectors, with the long-ranged forces of the Born charges. A mode's diffusivity sums its couplings to the others by the heat flux, and we gave that sum's delta function a Gaussian's standard deviation of 1.1 meV, which is four spacings of the lower half of the modes. The modes have Bose–Einstein statistics, and the structure is frozen at every temperature. Anharmonicity, the long free paths of sound waves, any electrons' heat and a film's interfaces are left out.", "known_error": "It usually reads low, and it failed its check on films. For about 55 bulk oxide glasses at room temperature, it gave a median 0.8 of the measured value, and 0.65 to 1.1 for eight in ten. About a quarter of those were measured as diffusivities, which we multiplied by our own heat capacities. For 19 oxide and nitride films the median was 0.8 too, but that range was 0.5 to 1.6, and it predicted the changes between one laboratory's films no better than assuming none. In–Zn and In–Ga–Zn oxides read 0.45 to 0.75, and no oxide of Hf or Zr could be checked. Other temperatures are nearly unchecked, and the cold values can be much lower still, as Si₃N₄'s was at 100 K.", "at_300_k_w_per_m_k": 0.607, "along_x_y_and_z_at_300_k_w_per_m_k": [0.575, 0.623, 0.623], "by_temperature_w_per_m_k": {"100 K": 0.324, "150 K": 0.429, "200 K": 0.507, "250 K": 0.564, "300 K": 0.607, "400 K": 0.663, "500 K": 0.696, "600 K": 0.716}}, "dielectric_response": {"method": "Perturbation theory in r²SCAN+rVV10 by our DFT code, on a shifted 2×2×2 mesh, with the ions' part from the harmonic modes at Γ. One soft mode can dominate that part in a cell.", "known_error": "These weren't themselves checked against measurements. In 356 oxide cells both constants were a median 2% above those of a method in VASP, whose static constant erred by about 25% against measured oxides. That one was 1.6 to 1.8 times too high for five of nine films with much La or Zr, and only 0.4 to 0.6 of the four highest measured constants, those of Nb₂O₅, SrTa₂O₆, LaLuO₃ and a bismuth borate.", "electronic_dielectric_constant": 4.02, "static_dielectric_constant": 16.9, "mean_born_charges_e": {"Hf": 5.03, "O": -2.43, "Ta": 6.0}}, "run_times": ["r²SCAN+rVV10 relaxation, perturbation theory with a field and Allen–Feldman sums in our DFT code (100 atoms): 787 s on 16 vCPUs (AMD EPYC)."]}